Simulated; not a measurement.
{"formula": "NaAlW2O8", "space_group": "C2/c", "property": "band gap", "method": {"name": "HSE06, without phonons or spin–orbit coupling, but for the values that name the coupling", "program": "dft"}, "notes": ["The change that spin–orbit coupling makes to the gap is from HSE06 made self-consistent with it.", "Coordinates of k are in the reciprocal axes of the conventional cell."], "caution": "The crystal's structure or ground state is in some doubt; see the notes after the results.", "values": {"band_gap_eV": 6.09, "gap_type": "indirect", "valence_top_at": "Γ", "conduction_bottom_at": "zone-boundary point k = (0.5, 0.5, −0.5)", "least_direct_gap_eV": 6.15, "least_direct_gap_at": "zone-boundary point k = (0.5, 0.5, 0)", "band_gap_with_spin_orbit_eV": 6.08, "least_direct_gap_with_spin_orbit_eV": 6.13}, "structure": {"cell": {"a": 9.676, "b": 5.272, "c": 13.154, "beta": 90.87}, "sites": [["Na", "4e", 0, 0.0805, 0.25], ["Al", "4a", 0, 0, 0], ["W", "8f", 0.1735, 0.4658, 0.6218], ["O", "8f", 0.0724, 0.1789, 0.6136], ["O", "8f", 0.0918, 0.2975, 0.0468], ["O", "8f", 0.1531, 0.0819, 0.4209], ["O", "8f", 0.173, 0.4188, 0.2458]], "relaxed_in": "r²SCAN", "starting_structure": "a calculated one from the Materials Cloud three-dimensional crystals database, as copied in the data set Massive Atomic Diversity"}, "ground_state": {"method": "r²SCAN", "program": "dft", "energy_above_hull_meV_per_atom": 20, "band_gap_eV": 4.99, "band_gap_with_spin_orbit_eV": 4.97, "magnetic_order": "none"}, "notes_on_the_results": {"notes": ["The remaining notes are on the crystal's structure and ground state.", "The crystal lies 20 meV per atom above another structure of this formula, one built by analogy with a form of NaGaW₂O₈, in space group P2/c."], "on_the_method": {"known_error": "In our tests on 35 oxides of early transition metals to which it gave over 4 eV, HSE06's gap was always wider than the measured one, mostly an edge of absorption, by 1.0 eV on average."}}, "run_times": {"this_property": ["HSE06 single point with band energies, 2 runs (24 atoms): 19 s (12 k-points, bands at 1 k-point) and 28 s (24 k-points, bands at 4 k-points) on 16 vCPUs (AMD EPYC).", "HSE06+SOC single point with band energies (24 atoms, 12 k-points, bands at 1 k-point): 70 s on 32 vCPUs (AMD EPYC).", "Together these used 50 vCPU-minutes."]}}